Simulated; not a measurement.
{"formula": "Li15Ge4", "space_group": "I-43d", "property": "relaxed structure and formation energy", "method": {"name": "r²SCAN", "program": "dft", "known_error": "On alloys and other crystals with few anions or none in our tests, it missed measured formation enthalpies by 0.05 eV per atom and volumes by 1.5% on average. Its competing phases and elements may have used one too. Put on one zero, their energies agreed within 0.13 meV per atom in nine of ten, but about one magnetic run in fifty ended in another state."}, "notes": ["A learned potential took the relaxation's first steps, and DFT finished it. No distortion of lower symmetry was looked for, except any that an order of spins or orbitals brings, so the crystal may be unstable against one.", "The hull is built from a list of measured and predicted phases of these elements, in the same method. Most of those were relaxed by a learned potential and then loosely by DFT, which in a few left the potential's cell as it was.", "The states at the Fermi level are averaged over about 0.1 eV.", "A label such as Li1 counts that element's sites, in the structure's order.", "The formation energy is relative to bcc Li and diamond Ge.", "Our list of phases has no other structure of this formula, so none was compared."], "structure": {"cell": {"a": 10.676}, "sites": [["Li", "12a", 0.375, 0, 0.25], ["Li", "48e", 0.0372, 0.376, 0.1526], ["Ge", "16c", 0.2082, 0.2082, 0.2082]], "relaxed_in": "r²SCAN", "before_relaxation": {"source": "a calculated one from the Materials Project", "space_group": "I-43d", "cell": {"a": 10.594}, "sites": [["Li", "12a", 0.375, 0, 0.25], ["Li", "48e", 0.0374, 0.3772, 0.1525], ["Ge", "16c", 0.2075, 0.2075, 0.2075]]}}, "values": {"formation_energy_eV_per_atom": -0.357, "energy_above_hull_meV_per_atom": 0, "cohesive_energy_eV_per_atom": 2.42, "band_gap_eV": 0.0, "states_at_fermi_level_per_eV_per_atom": 0.33, "unenhanced_sommerfeld_coefficient_mJ_per_K2_per_mol_of_atoms": 0.77, "density_g_per_cm3": 2.15, "volume_Å3_per_atom": 16.01, "magnetic_order": "none", "dimensions_of_bonding": 3, "is_polar": false, "nearest_neighbours_Å": {"Li–Ge": 2.63, "Li–Li": 2.68}, "neighbours": {"Li1": "8 Li (4 at 2.76 and 4 at 2.80 Å) and 4 Ge at 2.88 Å [distorted cuboctahedron]", "Li2": "3 Ge (1 at 2.63, 1 at 2.73 and 1 at 2.83 Å) and 10 Li at 2.68 to 3.37 Å", "Ge": "12 Li at 2.63 to 2.88 Å [distorted anticuboctahedron]"}, "lowest_mixture_of_other_formulas": [{"formula": "Li4Ge", "space_group": "P2_13", "share_of_atoms": 0.702, "formation_energy_eV_per_atom": -0.335, "structure_is_from": "OQMD"}, {"formula": "Li13Ge4", "space_group": "Pbam", "share_of_atoms": 0.298, "formation_energy_eV_per_atom": -0.371, "structure_is_by_analogy": true}], "energy_above_that_mixture_meV_per_atom": -11}, "notes_on_the_results": {"notes": ["The relaxed crystal is itself among the listed phases, one from the Materials Project, and the Materials Project or the COD lists a sample in its space group.", "No lower state came from starting with parallel or opposed spins."]}, "run_times": {"relaxation_and_ground_state": ["The learned potential PET-MAD, first guess at the structure, which DFT may not use (38 atoms): 21 s on 4 vCPUs (Intel Xeon).", "r²SCAN single point, 2 runs (38 atoms): 21 s (4×4×4 k-mesh, light settings) and 44 s (3×3×3 k-mesh, spin-polarised) on 4 vCPUs (AMD EPYC).", "r²SCAN single point, 7 runs: from 10 s (38 atoms, 6×6×6 k-mesh) to 23 s (38 atoms, 4×4×4 k-mesh, spin-polarised, light settings) on 16 vCPUs (AMD EPYC), summing to 2.0 min.", "r²SCAN relaxation (38 atoms, 4×4×4 k-mesh, 4 steps): 13 s on 16 vCPUs (AMD EPYC).", "r²SCAN single point with band energies, 2 runs (38 atoms, 5×5×5 k-mesh, bands at 32 k-points): 22 to 25 s each on 16 vCPUs (AMD EPYC).", "Together these used 54 vCPU-minutes."]}}